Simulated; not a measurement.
{"fragment": "W(cyclo[CCHCHCHCHCH])(C6H6)", "formula": "WC12H11", "abbreviations": {"C6H6": "benzene, C6H6"}, "face": "tetragonal WSi₂(112)", "about": "Part of a network of reactions for the thermal atomic layer deposition of WSi2 on itself. The slab was cut from the crystal at rev-vdW-DF2's lattice (a = 3.226, c = 7.858 Å), and is 8.4 Å thick, with its lowest 57% of atoms held and Si outermost. In rev-vdW-DF2 it had the lowest surface energy of 19 endings of 9 low-index faces that aren't polar, each in its smallest cell, at chemical potentials midway between those of the film's equilibria with its two neighbouring solids. In rev-vdW-DF2's tests of this slab with Cl, CO and an adatom, a finer k-mesh than the energies' moved an energy of adsorption by up to 0.005 eV (0.3%), a wider cell (where the site was the same) by 0.04 eV (2.4%), and more held layers by 0.09 eV (5.5%), where the percentages are of those energies' mean size. Its outer atoms shift off their symmetric places, in patterns that lie within 0.02 eV a cell of one another. The film is taken to be this form of the crystal, though it may grow in another, or be amorphous.", "method": "Plane-wave PAW DFT. rev-vdW-DF2 made the structures and vibrations, from starts that learned potentials proposed, and r²SCAN+rVV10, optB88-vdW and RPBE are single points on those structures. optB88-vdW is close kin to rev-vdW-DF2, so their agreement shows little, and RPBE has no dispersion, so it binds large fragments too weakly. A star marks what is adsorbed. Each fragment is alone in its cell on a clean face, where a film that grows is crowded and rough. Energies are electronic, with no zero-point energy unless they say so. The slab is W32Si80, with its lowest 64 atoms held, in a cell of 1.66 nm² by 27.5 Å, with a dipole correction. Its k-mesh is 2×2 shifted for structures and 3×3 shifted for energies, which are extrapolated from a Gaussian smearing of 0.2 eV. Each energy had a search for lower electronic states. rev-vdW-DF2's also tested for a magnet, and the other methods have spin only where it found one. Free molecules and solids were relaxed in rev-vdW-DF2 too, in cells and meshes of their own, and each method has one cutoff for them and the slab. Atoms count as bonded within 1.22 times the sum of their covalent radii plus 0.1 Å, and hollows of different stacking aren't told apart. Wavenumbers are with the slab held still, so by the reduced mass the stretch of a bond to one of its atoms is too low, by up to about half where that atom is much the lighter.", "search": "The learned potential PET-MAD relaxed 112 starts, which were made by docking it at random sites. It then tried 96 changes to the lowest. Another learned potential relaxed 144 more starts. DFT relaxed 4 of the proposed structures.", "known_errors": ["Against 9 binding energies of H, O and small molecules on Ru, Rh and Ir, derived from measurements, the mean absolute error was 0.33 eV (29% of the mean size) in rev-vdW-DF2, 0.49 (43%) in r²SCAN+rVV10, 0.33 (29%) in optB88-vdW and 0.29 (25%) in RPBE. In rev-vdW-DF2, all of them were too strong. RPBE's error is mostly that of NH₃ and two alkanes, which it binds too weakly or not at all. In rev-vdW-DF2, 7 differences between them of over 0.2 eV (0.61 on average) were 25% off, and 100% had the right sign. So rev-vdW-DF2 missed our pass mark (0.2 eV and 25%, with differences under 50% off and 85% right in sign). Trends between faces are barely tested. No measured case had a halogen, a precursor or a large ligand, or was on Mo or a compound.", "In all 26 whole reactions that were checked against tabulated enthalpies (of metal halides, carbonyls and RuO₄), all four methods put the way from the gaseous precursor to the film too far uphill, by a mean 1.6 to 1.9 eV a molecule (47% to 57% of the mean size). Their spread doesn't show this error, and how it's shared among the steps is unknown.", "A random 75 early fragments were searched again, about three times as hard and from another seed. In rev-vdW-DF2 that found a state over 0.1 eV lower (3% of a mean formation energy) in 6 of them, by at most 0.8 eV. The larger ones among them had had about 50 to 65 starts on PET-MAD, where later ones have 112."], "first_starts_that_became_something_else_on_PET-MAD": {"W([CH]1[CH][CH][C]([CH]2[CH][CH][CH][CH][CH]2)[CH][CH]1)*": 2, "W([CH]1[CH][CH]2[CH][CH]2[CH]1)(cyclo[CCHCHCHCHCH])*": 1, "W([CH]1[CH]2[CH]1[CH]1[CH][CH]21)(cyclo[CCHCHCHCHCH])*": 1, "W([CH]1[CH][CH]2[CH][CH][CH]12)(cyclo[CCHCHCHCHCH])*": 1, "others": 2}, "formation_energy_eV": {"reaction": "W(solid) + 12 CH4(g) → W(cyclo[CCHCHCHCHCH])(C6H6)* + 18.5 H2(g)", "rev-vdW-DF2": 12.43, "r²SCAN+rVV10": 14.05, "optB88-vdW": 12.25, "RPBE": 15.55, "range": "3.30 eV, 24% of their mean size (1.80 eV without RPBE)", "signs": "agree"}, "in_rev-vdW-DF2": {"bonded": "W to 5 Si and 2 W; C to 1 Si (×2)", "bonds_to_the_slab_Å": {"W1–Si(s)": [2.49, 2.5, 2.55, 2.56, 2.6], "W1–W(s)": [3.16, 3.33], "C12–Si(s)": [2.08], "C14–Si(s)": [2.11]}, "own_bonds_Å": {"C2–C4": 1.36, "W1–C6": 2.31, "C4–C6": 1.46, "W1–C8": 2.57, "C6–C8": 1.45, "C8–C10": 1.39, "C2–C12": 1.48, "C10–C12": 1.46, "W1–C14": 2.28, "C14–C15": 1.43, "C15–C17": 1.39, "C17–C19": 1.4, "C19–C21": 1.4, "C14–C23": 1.43, "C21–C23": 1.39}, "bader_charge_e": -0.64, "bader_charges_e": {"W1": 0.53, "C2": -0.04, "C4": -0.02, "C6": -0.2, "C8": -0.11, "C10": -0.04, "C12": -0.4, "C14": -0.57, "C15": -0.03, "C17": -0.01, "C19": -0.01, "C21": -0.01, "C23": -0.04}, "work_function_eV": {"clean": 4.64, "with_it": 3.98}, "d_band_centre_of_the_bonded_atoms_when_clean_eV": -0.3, "largest_move_of_a_slab_atom_Å": 0.23, "wavenumbers_cm-1": "42 49 69 93 96 115 127 139 140 168 181 197 203 222 274 381 383 424 428 543 579 605 620 640 681 716 718 746 776 828 841 904 907 913 929 944 958 963 977 984 989 1008 1028 1064 1070 1136 1151 1162 1175 1265 1300 1312 1320 1379 1394 1407 1440 1459 1535 1555 1571 2960 3005 3040 3049 3054 3054 3074 3075 3078 3083 3096", "poses_and_their_eV_above_it_on_the_structures_mesh": [["W to 5 Si and 2 W; C to 1 Si (×2)", 0.0], ["W to 5 Si and 2 W; C to 1 Si", 0.12], ["W to 5 Si and 2 W", 0.34]], "structure_Å": "W1 0.00 0.00 0.75; C2 -0.67 3.57 2.51; H3 -1.31 4.45 2.56; C4 -1.17 2.34 2.76; H5 -2.23 2.23 3.03; C6 -0.35 1.13 2.74; H7 -0.68 0.31 3.39; C8 1.08 1.35 2.65; H9 1.78 0.56 2.94; C10 1.60 2.60 2.36; H11 2.68 2.75 2.35; C12 0.74 3.77 2.13; H13 1.19 4.71 2.48; C14 0.60 -1.76 2.07; C15 -0.43 -2.53 2.69; H16 -1.46 -2.43 2.34; C17 -0.16 -3.41 3.73; H18 -0.98 -3.97 4.19; C19 1.15 -3.59 4.18; H20 1.36 -4.30 4.99; C21 2.19 -2.88 3.59; H22 3.22 -3.03 3.92; C23 1.92 -1.99 2.55; H24 2.75 -1.47 2.07; Si(s) -0.06 0.08 -1.81; W(s) -0.83 2.54 -1.25; W(s) 2.39 -0.70 -1.20; Si(s) -1.64 -1.59 -0.49; Si(s) 1.51 1.67 -0.45; Si(s) -2.24 0.81 -0.01; Si(s) 0.76 -2.26 0.03; Si(s) 0.86 4.11 0.07"}, "run_times": ["a search for a fragment's poses with the learned potential PET-MAD (136 atoms): 1,585 s on 16 vCPUs (AMD EPYC).", "relaxations with a learned potential, and not DFT (136 atoms): 33 s on one shared H100.", "rev-vdW-DF2 relaxation of a slab, 5 runs (112 to 136 atoms): 51 to 1,234 s each on 16 vCPUs (AMD EPYC, Intel Xeon).", "rev-vdW-DF2 single point on a slab, with a search for lower electronic states, 3 runs (112 to 136 atoms): 35 to 368 s each on 16 vCPUs (AMD EPYC).", "r²SCAN+rVV10 single point on a slab, with a search for lower electronic states, 2 runs (112 to 136 atoms): 165 to 290 s each on 16 vCPUs (AMD EPYC, Intel Xeon).", "optB88-vdW single point on a slab, with a search for lower electronic states, 2 runs (112 to 136 atoms): 107 to 110 s each on 16 vCPUs (AMD EPYC).", "RPBE single point on a slab, with a search for lower electronic states, 2 runs (112 to 136 atoms): 62 s each on 16 vCPUs (AMD EPYC).", "rev-vdW-DF2 force constants of an adsorbate by finite differences in the DFT code, 4 runs (136 atoms): 668 to 2,551 s each on 16 vCPUs (AMD EPYC, Intel Xeon)."]}